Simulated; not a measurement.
{"material": "Ta₂Ni on N-terminated diamond(001)", "family": "contacts to diamond", "design": {"semiconductor": "diamond", "face": "(001)", "contact": "Ta2Ni", "termination": "N"}, "name": "Ta₂Ni on N-terminated diamond(001)", "semiconductor": "diamond", "semiconductor_face": "(001)", "contact": "Ta2Ni", "contact_structure": "relaxed from COD 1524530", "contact_space_group": "I4/mcm", "spin": "none, so any magnetic order is left out", "terminating_element": "N", "segregated_element": null, "method": "Periodic cells of alternating semiconductor and contact, each with two interfaces and its own orientation of the contact, which takes the strain. The learned potential PET-MAD chose each cell's endings and arrangement. Our DFT code then relaxed all but the semiconductor's middle in r²SCAN (PAW, 480 eV). A barrier joins r²SCAN's Fermi level to the bulk's HSE06 band edges through the electrostatic potential in that middle, with spin–orbit coupling in the valence edge. It and the interface energy are means of the cell's two interfaces. The interface energy is against the bulk semiconductor and the strained contact, whose strain energy is the learned potential's, at the chemical potentials given, which are in the middle of any range that is left free, and against the pure element for any added atoms. That with no reservoir has each cell at the potentials that favour it least, of those that the two crystals allow. A relaxation has settled once its forces are under 0.12 eV/Å and the next step promises under 0.03 eV, or once they are under 0.35 eV/Å and two steps have gained under 0.03 eV.", "check_against_measurements": {"summary": "This method failed its comparison with measurements on such contacts. Against published hole barriers of 38 contacts on bare or terminated diamond, it was 0.62 eV off (root mean square), and 0.31 eV too high on average. The difference between two contacts or terminations was 0.66 eV off, which ties with the 0.67 eV of predicting none. Compounds and interface energies are unchecked. That comparison came before terminated faces were made to keep their order, and a rerun of most of those cases was no better. The calculated gap is 5.30 eV, against a measured 5.47 (as quoted by Baumann and Nemanich, Journal of Applied Physics 83, 2072, 1998). So these values are this method's, and aren't known to be a real contact's.", "properties": {}}, "notes": ["every interface is clean and at 0 K; the search lets the outer 3 to 4 Å of each crystal mix, which for a reactive metal can take up most or all of the contact, as that may be only 11 Å thick", "the search is short and can miss the lowest arrangement, and the barriers have no image lowering or band bending", "the k-mesh is shifted to leave out the zone's centre, so states at a band's very edge aren't sampled; a negative barrier means that the Fermi level lies in the band, and its size is rough", "VASP supplied the band edges' small steps from the k-mesh to the true extrema, and the spin–orbit shift", "each face has one terminating atom for each of its outer atoms, and the search favoured arrangements that keep that layer on it under the contact"], "electron_barrier_eV": 3.69, "hole_barrier_eV": 1.61, "hse06_band_gap_eV": 5.3, "interface_energy_J_per_m2": 2.44, "interface_energy_with_no_reservoir_J_per_m2": 2.44, "values_are": "means over the cells", "cells_without_a_result": 0, "barrier_standard_error_eV": 0.13, "barrier_standard_error_is": "from these cells' scatter", "chemical_potentials_against_the_elements_eV": {"C": 0.0, "Ta": -0.19, "Ni": -0.38}, "cells": [{"contact_face": "(310)", "contact_strains_percent": [4.0, 2.9], "area_angstrom2": 50.7, "formula": "C144N16Ni14Ta28", "electron_barrier_eV": 3.82, "hole_barrier_eV": 1.47, "interface_energy_J_per_m2": 2.24, "rough_electron_barriers_at_the_semiconductors_upper_and_lower_faces_from_the_field_in_its_middle_eV": [3.88, 3.77], "k_mesh": [6, 4, 1], "largest_force_eV_per_angstrom": 0.288, "relaxation_settled": true, "thickest_mixed_layer_angstrom": 0.0, "contact_atoms": 42, "contact_atoms_over_3.6_angstrom_from_the_semiconductors": 30, "structure_from_the_learned_potential": {"lattice_angstrom": [[-5.035, 0.0, 0.0], [-2.518, -10.071, 0.0], [2.59, 2.596, 31.382]], "species": ["Ta", "Ta", "Ni", "Ni", "Ta", "Ta", "Ta", "Ta", "Ta", "Ni", "Ni", "Ta", "N", "N", "N", "N", "N", "N", "N", "N", "C", "C", "C", "C", "C", "C", "C", "C", "C", "C", "C", "C", "C", "C", "C", "C", "C", "C", "C", "C", "C", "C", "C", "C", "C", "C", "C", "C", "C", "C", "C", "C", "C", "C", "C", "C", "C", "C", "C", "C", "C", "C", "C", "C", "C", "C", "C", "C", "C", "C", "C", "C", "C", "C", "C", "C", "C", "C", "C", "C", "C", "C", "C", "C", "C", "C", "C", "C", "C", "C", "C", "C", "C", "C", "C", "C", "C", "C", "C", "C", "C", "C", "C", "C", "C", "C", "C", "C", "C", "C", "C", "C", "C", "C", "C", "C", "C", "C", "C", "C", "C", "C", "C", "C", "C", "C", "C", "C", "C", "C", "C", "C", "C", "C", "C", "C", "C", "C", "C", "C", "C", "C", "C", "C", "C", "C", "C", "C", "C", "C", "C", "C", "C", "C", "C", "C", "C", "C", "C", "C", "C", "C", "C", "C", "N", "N", "N", "N", "N", "N", "N", "N", "Ta", "Ta", "Ni", "Ni", "Ta", "Ta", "Ta", "Ta", "Ni", "Ni", "Ta", "Ta", "Ta", "Ta", "Ni", "Ni", "Ta", "Ta", "Ta", "Ta", "Ni", "Ni", "Ta", "Ta", "Ta", "Ta", "Ni", "Ni", "Ta", "Ta"], "cartesian_positions_angstrom": [[-4.994, -2.617, -11.819], [-2.458, -9.212, -11.761], [-6.259, -5.016, -11.488], [-3.752, -5.025, -11.402], [-4.99, -7.373, -11.229], [-2.444, -0.55, -11.193], [-2.504, -3.244, -10.055], [-2.42, -6.641, -9.774], [-4.908, -1.141, -9.478], [-3.723, -8.926, -9.416], [-6.243, -8.906, -9.406], [-5.104, -4.561, -9.171], [-1.95, -4.934, -8.621], [-2.699, -2.436, -8.338], [-5.221, -2.702, -8.228], [-3.717, -7.537, -8.047], [-6.303, -7.527, -8.027], [-1.216, -0.106, -7.964], [-3.806, -0.091, -7.952], [-3.87, -4.952, -7.764], [-2.575, -4.984, -7.263], [-5.023, -7.52, -7.21], [-2.509, -0.04, -7.155], [-2.506, -7.577, -7.146], [0.003, -0.012, -7.083], [-2.581, -2.48, -7.073], [-4.979, -5.006, -7.004], [-5.075, -2.56, -6.964], [-2.492, -6.289, -6.297], [-5.024, -8.804, -6.284], [-2.5, -3.762, -6.273], [-5.044, -6.295, -6.237], [-2.516, -8.817, -6.224], [-2.525, -1.248, -6.224], [-5.036, -1.268, -6.198], [-5.044, -3.781, -6.143], [-3.78, -8.807, -5.353], [-6.298, -6.3, -5.359], [-3.762, -6.293, -5.363], [-6.282, -8.808, -5.36], [-1.273, -3.78, -5.317], [-1.268, -1.258, -5.32], [-3.773, -1.25, -5.315], [-3.762, -3.773, -5.314], [-3.772, -7.547, -4.461], [-6.295, -7.554, -4.457], [-6.291, -10.063, -4.448], [-3.78, -10.068, -4.45], [-3.766, -5.034, -4.45], [-1.268, -5.04, -4.448], [-1.272, -2.519, -4.44], [-3.765, -2.514, -4.439], [-5.036, -10.071, -3.561], [-5.036, -7.553, -3.561], [-5.036, -5.036, -3.561], [-2.518, -10.071, -3.561], [-2.518, -7.553, -3.561], [-2.518, -5.036, -3.561], [-2.518, -2.518, -3.561], [-5.036, -2.518, -3.561], [-5.036, -8.812, -2.67], [-5.036, -6.294, -2.67], [-5.036, -3.777, -2.67], [-2.518, -8.812, -2.67], [-2.518, -6.294, -2.67], [-2.518, -3.777, -2.67], [-2.518, -1.259, -2.67], [-5.036, -1.259, -2.67], [-1.259, -1.259, -1.78], [-3.777, -8.812, -1.78], [-3.777, -6.294, -1.78], [-3.777, -1.259, -1.78], [-6.294, -8.812, -1.78], [-6.294, -6.294, -1.78], [-1.259, -3.777, -1.78], [-3.777, -3.777, -1.78], [-3.777, -10.071, -0.89], [-3.777, -7.553, -0.89], [-3.777, -5.036, -0.89], [-3.777, 0.0, -0.89], [-6.294, -7.553, -0.89], [-6.294, -5.036, -0.89], [-1.259, -2.518, -0.89], [-3.777, -2.518, -0.89], [-5.036, -2.518, 0.0], [-2.518, -10.071, 0.0], [-2.518, -7.553, 0.0], [-2.518, -2.518, 0.0], [-5.036, -10.071, 0.0], [-5.036, -7.553, 0.0], [-5.036, -5.036, 0.0], [-2.518, -5.036, 0.0], [-5.036, -1.259, 0.89], [-2.518, -8.812, 0.89], [-2.518, -6.294, 0.89], [-2.518, -1.259, 0.89], [-5.036, -8.812, 0.89], [-5.036, -6.294, 0.89], [-5.036, -3.777, 0.89], [-2.518, -3.777, 0.89], [-3.777, -3.777, 1.78], [-3.777, -1.259, 1.78], [-6.294, -8.812, 1.78], [-1.259, -3.777, 1.78], [-1.259, -1.259, 1.78], [-3.777, -8.812, 1.78], [-3.777, -6.294, 1.78], [-6.294, -6.294, 1.78], [-3.777, -2.518, 2.67], [-6.294, -10.071, 2.67], [-6.294, -7.553, 2.67], [-1.259, -2.518, 2.67], [-3.777, -10.071, 2.67], [-3.777, -7.553, 2.67], [-3.777, -5.036, 2.67], [-1.259, -5.036, 2.67], [-2.518, -5.036, 3.561], [-2.518, -2.518, 3.561], [-5.036, -10.071, 3.561], [-5.036, -5.036, 3.561], [-5.036, -2.518, 3.561], [-2.518, -10.071, 3.561], [-2.518, -7.553, 3.561], [-5.036, -7.553, 3.561], [-5.035, -8.815, 4.437], [-5.025, -6.281, 4.445], [-2.531, -1.267, 4.446], [-2.526, -8.813, 4.45], [-2.522, -3.779, 4.462], [-5.031, -3.77, 4.458], [-5.041, -1.264, 4.451], [-2.529, -6.293, 4.455], [-6.284, -8.815, 5.307], [-6.282, -6.28, 5.317], [-3.783, -1.274, 5.335], [-3.797, -8.809, 5.338], [-1.252, -3.764, 5.348], [-3.789, -6.294, 5.36], [-1.28, -1.258, 5.344], [-3.777, -3.787, 5.363], [-6.277, -7.527, 6.162], [-3.796, -0.027, 6.182], [-3.794, -7.575, 6.243], [-1.258, -2.514, 6.247], [-3.811, -10.046, 6.244], [-6.284, -5.023, 6.232], [-3.78, -5.041, 6.267], [-3.769, -2.527, 6.246], [-2.489, -7.555, 7.001], [-2.522, -10.064, 7.069], [-5.028, -2.518, 7.12], [-2.512, -5.027, 7.122], [-5.112, -10.066, 7.134], [-2.505, -2.519, 7.16], [-5.066, -7.576, 7.185], [-5.024, -5.042, 7.183], [-2.258, -8.768, 7.839], [-2.452, -6.327, 7.863], [-5.042, -1.247, 7.965], [-5.529, -8.847, 7.999], [-5.006, -3.758, 8.036], [-2.521, -1.218, 8.035], [-2.494, -3.8, 8.092], [-5.097, -6.339, 8.144], [-6.388, -6.336, 8.639], [-3.804, -1.22, 8.828], [-1.216, -1.15, 8.851], [-3.766, -3.812, 8.915], [-1.18, -3.783, 8.925], [-2.84, -8.584, 9.087], [-5.466, -8.977, 9.397], [-4.469, -6.38, 9.502], [-2.576, -6.79, 10.016], [-7.212, -10.023, 10.241], [-3.683, -2.433, 10.301], [-1.167, -2.388, 10.304], [-4.908, -4.672, 10.667], [-4.969, -8.042, 10.971], [-2.338, -0.713, 12.053], [-2.422, -3.936, 12.12], [-6.224, -6.286, 12.286], [-3.673, -6.284, 12.367], [-4.908, -2.101, 12.631], [-2.402, -8.713, 12.685], [-4.936, -4.603, 13.896], [-4.926, -7.994, 14.011], [-3.649, -0.338, 14.224], [-1.13, -0.336, 14.232], [-2.402, -2.686, 14.525], [-2.398, -6.085, 14.605], [-2.395, -8.665, 15.789], [-4.917, -1.994, 15.835], [-1.144, -4.36, 16.134], [-3.657, -4.36, 16.134], [-4.917, -6.722, 16.428], [-2.397, -0.062, 16.466], [-2.39, -2.634, 17.668], [-2.4, -6.032, 17.742], [-3.654, -8.388, 18.016], [-6.168, -8.39, 18.014], [-4.926, -0.73, 18.254], [-4.927, -4.112, 18.375]]}, "structure_relaxed_in_r2scan": {"lattice_angstrom": [[-5.035, 0.0, 0.0], [-2.518, -10.071, 0.0], [2.6, 2.572, 31.511]], "species": ["Ta", "Ta", "Ni", "Ni", "Ta", "Ta", "Ta", "Ta", "Ta", "Ni", "Ni", "Ta", "N", "N", "N", "N", "N", "N", "N", "N", "C", "C", "C", "C", "C", "C", "C", "C", "C", "C", "C", "C", "C", "C", "C", "C", "C", "C", "C", "C", "C", "C", "C", "C", "C", "C", "C", "C", "C", "C", "C", "C", "C", "C", "C", "C", "C", "C", "C", "C", "C", "C", "C", "C", "C", "C", "C", "C", "C", "C", "C", "C", "C", "C", "C", "C", "C", "C", "C", "C", "C", "C", "C", "C", "C", "C", "C", "C", "C", "C", "C", "C", "C", "C", "C", "C", "C", "C", "C", "C", "C", "C", "C", "C", "C", "C", "C", "C", "C", "C", "C", "C", "C", "C", "C", "C", "C", "C", "C", "C", "C", "C", "C", "C", "C", "C", "C", "C", "C", "C", "C", "C", "C", "C", "C", "C", "C", "C", "C", "C", "C", "C", "C", "C", "C", "C", "C", "C", "C", "C", "C", "C", "C", "C", "C", "C", "C", "C", "C", "C", "C", "C", "C", "C", "N", "N", "N", "N", "N", "N", "N", "N", "Ta", "Ta", "Ni", "Ni", "Ta", "Ta", "Ta", "Ta", "Ni", "Ni", "Ta", "Ta", "Ta", "Ta", "Ni", "Ni", "Ta", "Ta", "Ta", "Ta", "Ni", "Ni", "Ta", "Ta", "Ta", "Ta", "Ni", "Ni", "Ta", "Ta"], "cartesian_positions_angstrom": [[-5.045, -2.622, -11.844], [-2.501, -9.161, -11.807], [-6.263, -4.99, -11.538], [-3.791, -5.007, -11.475], [-5.035, -7.325, -11.263], [-2.496, -0.529, -11.25], [-2.544, -3.215, -10.112], [-2.473, -6.604, -9.758], [-4.996, -1.144, -9.489], [-3.772, -8.902, -9.456], [-6.27, -8.906, -9.452], [-5.111, -4.478, -9.182], [-1.92, -4.974, -8.598], [-2.633, -2.434, -8.374], [-5.152, -2.679, -8.237], [-3.718, -7.537, -8.045], [-6.315, -7.544, -8.036], [-1.221, -0.103, -7.975], [-3.82, -0.098, -7.972], [-3.875, -4.975, -7.794], [-2.585, -5.01, -7.266], [-5.028, -7.528, -7.209], [-2.521, -0.05, -7.162], [-2.51, -7.591, -7.154], [-0.002, -0.014, -7.09], [-2.568, -2.488, -7.093], [-4.982, -5.001, -7.012], [-5.041, -2.559, -6.963], [-2.5, -6.3, -6.296], [-5.03, -8.812, -6.29], [-2.508, -3.773, -6.284], [-5.048, -6.296, -6.244], [-2.513, -8.824, -6.234], [-2.527, -1.261, -6.226], [-5.037, -1.269, -6.203], [-5.045, -3.782, -6.143], [-3.776, -8.811, -5.362], [-6.301, -6.301, -5.366], [-3.766, -6.3, -5.365], [-6.289, -8.81, -5.36], [-1.276, -3.786, -5.325], [-1.264, -1.257, -5.327], [-3.779, -1.254, -5.318], [-3.763, -3.786, -5.318], [-3.777, -7.556, -4.461], [-6.292, -7.554, -4.459], [-6.29, -10.067, -4.45], [-3.782, -10.069, -4.453], [-3.767, -5.042, -4.45], [-1.27, -5.045, -4.452], [-1.271, -2.521, -4.445], [-3.765, -2.523, -4.44], [-5.036, -10.071, -3.561], [-5.036, -7.553, -3.561], [-5.036, -5.036, -3.561], [-2.518, -10.071, -3.561], [-2.518, -7.553, -3.561], [-2.518, -5.036, -3.561], [-2.518, -2.518, -3.561], [-5.036, -2.518, -3.561], [-5.036, -8.812, -2.67], [-5.036, -6.294, -2.67], [-5.036, -3.777, -2.67], [-2.518, -8.812, -2.67], [-2.518, -6.294, -2.67], [-2.518, -3.777, -2.67], [-2.518, -1.259, -2.67], [-5.036, -1.259, -2.67], [-1.259, -1.259, -1.78], [-3.777, -8.812, -1.78], [-3.777, -6.294, -1.78], [-3.777, -1.259, -1.78], [-6.294, -8.812, -1.78], [-6.294, -6.294, -1.78], [-1.259, -3.777, -1.78], [-3.777, -3.777, -1.78], [-3.777, -10.071, -0.89], [-3.777, -7.553, -0.89], [-3.777, -5.036, -0.89], [-3.777, 0.0, -0.89], [-6.294, -7.553, -0.89], [-6.294, -5.036, -0.89], [-1.259, -2.518, -0.89], [-3.777, -2.518, -0.89], [-5.036, -2.518, 0.0], [-2.518, -10.071, 0.0], [-2.518, -7.553, 0.0], [-2.518, -2.518, 0.0], [-5.036, -10.071, 0.0], [-5.036, -7.553, 0.0], [-5.036, -5.036, 0.0], [-2.518, -5.036, 0.0], [-5.036, -1.259, 0.89], [-2.518, -8.812, 0.89], [-2.518, -6.294, 0.89], [-2.518, -1.259, 0.89], [-5.036, -8.812, 0.89], [-5.036, -6.294, 0.89], [-5.036, -3.777, 0.89], [-2.518, -3.777, 0.89], [-3.777, -3.777, 1.78], [-3.777, -1.259, 1.78], [-6.294, -8.812, 1.78], [-1.259, -3.777, 1.78], [-1.259, -1.259, 1.78], [-3.777, -8.812, 1.78], [-3.777, -6.294, 1.78], [-6.294, -6.294, 1.78], [-3.777, -2.518, 2.67], [-6.294, -10.071, 2.67], [-6.294, -7.553, 2.67], [-1.259, -2.518, 2.67], [-3.777, -10.071, 2.67], [-3.777, -7.553, 2.67], [-3.777, -5.036, 2.67], [-1.259, -5.036, 2.67], [-2.518, -5.036, 3.561], [-2.518, -2.518, 3.561], [-5.036, -10.071, 3.561], [-5.036, -5.036, 3.561], [-5.036, -2.518, 3.561], [-2.518, -10.071, 3.561], [-2.518, -7.553, 3.561], [-5.036, -7.553, 3.561], [-5.033, -8.814, 4.44], [-5.034, -6.284, 4.448], [-2.522, -1.265, 4.45], [-2.52, -8.809, 4.447], [-2.51, -3.781, 4.465], [-5.03, -3.773, 4.456], [-5.048, -1.264, 4.454], [-2.514, -6.291, 4.459], [-6.281, -8.816, 5.318], [-6.276, -6.279, 5.332], [-3.78, -1.276, 5.328], [-3.792, -8.811, 5.342], [-1.245, -3.778, 5.361], [-3.788, -6.301, 5.354], [-1.278, -1.258, 5.363], [-3.775, -3.777, 5.355], [-6.271, -7.527, 6.18], [-3.784, -0.034, 6.182], [-3.797, -7.58, 6.251], [-1.26, -2.521, 6.261], [-3.803, -10.042, 6.25], [-6.272, -5.033, 6.258], [-3.775, -5.036, 6.254], [-3.768, -2.523, 6.251], [-2.493, -7.559, 7.013], [-2.51, -10.066, 7.069], [-5.026, -2.516, 7.127], [-2.519, -5.04, 7.129], [-5.101, -10.056, 7.134], [-2.511, -2.515, 7.183], [-5.058, -7.571, 7.208], [-5.004, -5.034, 7.189], [-2.232, -8.778, 7.846], [-2.464, -6.337, 7.879], [-5.042, -1.25, 7.971], [-5.534, -8.847, 8.015], [-5.014, -3.749, 8.046], [-2.512, -1.206, 8.047], [-2.5, -3.803, 8.095], [-5.108, -6.317, 8.161], [-6.402, -6.342, 8.669], [-3.803, -1.208, 8.842], [-1.209, -1.146, 8.87], [-3.776, -3.796, 8.925], [-1.181, -3.794, 8.935], [-2.816, -8.594, 9.102], [-5.437, -8.986, 9.421], [-4.462, -6.349, 9.501], [-2.598, -6.838, 10.031], [-7.281, -10.048, 10.256], [-3.687, -2.427, 10.349], [-1.196, -2.415, 10.35], [-4.929, -4.679, 10.661], [-4.996, -8.055, 11.012], [-2.386, -0.685, 12.111], [-2.438, -3.956, 12.145], [-6.243, -6.28, 12.344], [-3.668, -6.282, 12.415], [-4.928, -2.111, 12.672], [-2.419, -8.681, 12.697], [-4.937, -4.639, 13.938], [-4.962, -7.986, 14.074], [-3.682, -0.337, 14.291], [-1.148, -0.326, 14.286], [-2.425, -2.671, 14.538], [-2.402, -6.116, 14.674], [-2.401, -8.678, 15.842], [-4.939, -2.005, 15.916], [-1.171, -4.352, 16.195], [-3.667, -4.357, 16.189], [-4.946, -6.689, 16.473], [-2.399, -0.045, 16.551], [-2.404, -2.608, 17.705], [-2.432, -6.029, 17.853], [-3.694, -8.377, 18.087], [-6.188, -8.384, 18.089], [-4.964, -0.736, 18.324], [-4.926, -4.076, 18.45]]}}, {"contact_face": "(101)", "contact_strains_percent": [3.8, 0.5], "area_angstrom2": 50.7, "formula": "C184N16Ni14Ta28", "electron_barrier_eV": 3.56, "hole_barrier_eV": 1.74, "interface_energy_J_per_m2": 2.64, "rough_electron_barriers_at_the_semiconductors_upper_and_lower_faces_from_the_field_in_its_middle_eV": [3.71, 3.41], "k_mesh": [6, 4, 1], "largest_force_eV_per_angstrom": 0.236, "relaxation_settled": true, "thickest_mixed_layer_angstrom": 0.0, "contact_atoms": 42, "contact_atoms_over_3.6_angstrom_from_the_semiconductors": 30, "structure_from_the_learned_potential": {"lattice_angstrom": [[-5.035, 0.0, 0.0], [-2.518, -10.071, 0.0], [2.877, 4.828, 35.551]], "species": ["Ta", "Ta", "Ni", "Ni", "Ta", "Ta", "Ta", "Ta", "Ni", "Ni", "Ta", "Ta", "N", "N", "N", "N", "N", "N", "N", "N", "C", "C", "C", "C", "C", "C", "C", "C", "C", "C", "C", "C", "C", "C", "C", "C", "C", "C", "C", "C", "C", "C", "C", "C", "C", "C", "C", "C", "C", "C", "C", "C", "C", "C", "C", "C", "C", "C", "C", "C", "C", "C", "C", "C", "C", "C", "C", "C", "C", "C", "C", "C", "C", "C", "C", "C", "C", "C", "C", "C", "C", "C", "C", "C", "C", "C", "C", "C", "C", "C", "C", "C", "C", "C", "C", "C", "C", "C", "C", "C", "C", "C", "C", "C", "C", "C", "C", "C", "C", "C", "C", "C", "C", "C", "C", "C", "C", "C", "C", "C", "C", "C", "C", "C", "C", "C", "C", "C", "C", "C", "C", "C", "C", "C", "C", "C", "C", "C", "C", "C", "C", "C", "C", "C", "C", "C", "C", "C", "C", "C", "C", "C", "C", "C", "C", "C", "C", "C", "C", "C", "C", "C", "C", "C", "C", "C", "C", "C", "C", "C", "C", "C", "C", "C", "C", "C", "C", "C", "C", "C", "C", "C", "C", "C", "C", "C", "C", "C", "C", "C", "C", "C", "C", "C", "C", "C", "C", "C", "C", "C", "C", "C", "C", "C", "N", "N", "N", "N", "N", "N", "N", "N", "Ta", "Ta", "Ni", "Ni", "Ta", "Ta", "Ta", "Ta", "Ni", "Ni", "Ta", "Ta", "Ta", "Ta", "Ni", "Ni", "Ta", "Ta", "Ta", "Ta", "Ni", "Ni", "Ta", "Ta", "Ta", "Ta", "Ni", "Ni", "Ta", "Ta"], "cartesian_positions_angstrom": [[-4.69, -2.051, -14.373], [-5.718, -7.072, -14.318], [-2.241, -1.285, -14.001], [-3.16, -6.351, -13.944], [-3.346, -9.0, -13.898], [-1.867, -3.938, -13.702], [-4.322, -4.73, -12.55], [-6.088, -9.677, -12.463], [-3.636, -2.22, -12.046], [-4.071, -7.42, -12.012], [-1.106, -1.219, -11.884], [-1.68, -6.234, -11.683], [-2.598, -4.369, -11.348], [-4.975, -2.483, -10.648], [-5.12, -5.09, -10.606], [-4.954, -0.04, -10.607], [-2.629, -7.686, -10.586], [-5.002, -10.004, -10.599], [-2.454, -2.24, -10.579], [-5.145, -7.507, -10.559], [-2.507, -3.599, -10.023], [-5.052, -3.78, -9.838], [-2.541, -8.886, -9.79], [-5.047, -8.784, -9.756], [-2.522, -6.481, -9.736], [-4.98, -1.242, -9.73], [-5.029, -6.302, -9.723], [-2.521, -1.131, -9.702], [-3.763, -3.765, -8.998], [-1.276, -3.763, -8.994], [-3.76, -6.298, -8.893], [-6.306, -8.821, -8.863], [-3.784, -8.818, -8.862], [-6.298, -6.332, -8.855], [-1.244, -1.222, -8.843], [-3.763, -1.232, -8.831], [-3.755, -5.019, -8.053], [-1.29, -5.028, -8.046], [-3.766, -2.527, -8.025], [-1.27, -2.519, -8.03], [-3.774, -7.557, -7.982], [-6.293, -10.058, -7.964], [-6.284, -7.566, -7.964], [-3.766, -10.06, -7.964], [-5.038, -5.022, -7.159], [-2.52, -5.023, -7.133], [-2.517, -2.526, -7.125], [-5.038, -2.532, -7.138], [-2.516, -7.555, -7.097], [-5.027, -7.563, -7.09], [-5.028, -10.068, -7.088], [-7.546, -10.056, -7.085], [-5.038, -3.78, -6.243], [-2.521, -3.776, -6.234], [-2.517, -1.262, -6.22], [-5.029, -6.283, -6.235], [-2.513, -6.288, -6.228], [-5.038, -1.263, -6.231], [-2.517, -8.806, -6.201], [-5.031, -8.816, -6.201], [-1.261, -3.782, -5.344], [-3.779, -3.773, -5.342], [-3.78, -1.263, -5.34], [-3.77, -6.286, -5.338], [-1.256, -1.266, -5.335], [-6.288, -6.288, -5.341], [-6.294, -8.811, -5.324], [-3.775, -8.809, -5.322], [-3.778, -2.514, -4.448], [-3.779, -5.03, -4.451], [-1.259, -2.522, -4.449], [-6.294, -5.037, -4.45], [-3.776, -7.55, -4.444], [-6.295, -7.553, -4.447], [-1.257, 0.001, -4.444], [-3.775, -0.002, -4.444], [-5.036, -10.071, -3.561], [-5.036, -7.553, -3.561], [-5.036, -5.036, -3.561], [-2.518, -10.071, -3.561], [-2.518, -7.553, -3.561], [-2.518, -5.036, -3.561], [-2.518, -2.518, -3.561], [-5.036, -2.518, -3.561], [-5.036, -8.812, -2.67], [-5.036, -6.294, -2.67], [-5.036, -3.777, -2.67], [-2.518, -8.812, -2.67], [-2.518, -6.294, -2.67], [-2.518, -3.777, -2.67], [-2.518, -1.259, -2.67], [-5.036, -1.259, -2.67], [-1.259, -1.259, -1.78], [-3.777, -8.812, -1.78], [-3.777, -6.294, -1.78], [-3.777, -1.259, -1.78], [-6.294, -8.812, -1.78], [-6.294, -6.294, -1.78], [-1.259, -3.777, -1.78], [-3.777, -3.777, -1.78], [-3.777, -10.071, -0.89], [-3.777, -7.553, -0.89], [-3.777, -5.036, -0.89], [-3.777, 0.0, -0.89], [-6.294, -7.553, -0.89], [-6.294, -5.036, -0.89], [-1.259, -2.518, -0.89], [-3.777, -2.518, -0.89], [-5.036, -2.518, 0.0], [-2.518, -10.071, 0.0], [-2.518, -7.553, 0.0], [-2.518, -2.518, 0.0], [-5.036, -10.071, 0.0], [-5.036, -7.553, 0.0], [-5.036, -5.036, 0.0], [-2.518, -5.036, 0.0], [-5.036, -1.259, 0.89], [-2.518, -8.812, 0.89], [-2.518, -6.294, 0.89], [-2.518, -1.259, 0.89], [-5.036, -8.812, 0.89], [-5.036, -6.294, 0.89], [-5.036, -3.777, 0.89], [-2.518, -3.777, 0.89], [-3.777, -3.777, 1.78], [-3.777, -1.259, 1.78], [-6.294, -8.812, 1.78], [-1.259, -3.777, 1.78], [-1.259, -1.259, 1.78], [-3.777, -8.812, 1.78], [-3.777, -6.294, 1.78], [-6.294, -6.294, 1.78], [-3.777, -2.518, 2.67], [-6.294, -10.071, 2.67], [-6.294, -7.553, 2.67], [-1.259, -2.518, 2.67], [-3.777, -10.071, 2.67], [-3.777, -7.553, 2.67], [-3.777, -5.036, 2.67], [-1.259, -5.036, 2.67], [-2.518, -5.036, 3.561], [-2.518, -2.518, 3.561], [-5.036, -10.071, 3.561], [-5.036, -5.036, 3.561], [-5.036, -2.518, 3.561], [-2.518, -10.071, 3.561], [-2.518, -7.553, 3.561], [-5.036, -7.553, 3.561], [-2.522, -8.811, 4.45], [-5.034, -8.812, 4.449], [-5.035, -6.293, 4.448], [-5.038, -1.261, 4.45], [-2.522, -1.26, 4.444], [-2.512, -6.296, 4.45], [-2.509, -3.774, 4.451], [-5.026, -3.776, 4.451], [-3.777, -1.255, 5.332], [-3.767, -3.778, 5.341], [-3.778, -8.81, 5.342], [-6.292, -6.29, 5.34], [-6.296, -8.806, 5.33], [-3.775, -6.294, 5.336], [-1.264, -1.255, 5.337], [-1.249, -3.769, 5.348], [-3.768, -2.512, 6.217], [-3.779, 0.006, 6.217], [-6.293, -7.547, 6.226], [-3.77, -5.042, 6.228], [-6.295, -5.033, 6.231], [-3.776, -7.553, 6.231], [-1.255, -0.002, 6.229], [-1.252, -2.505, 6.236], [-5.042, -7.545, 7.115], [-2.528, -2.517, 7.117], [-5.008, -2.51, 7.113], [-2.526, 0.0, 7.107], [-5.023, 0.005, 7.113], [-2.519, -5.035, 7.119], [-5.031, -5.032, 7.112], [-2.514, -7.556, 7.123], [-5.025, -3.771, 7.992], [-5.032, -8.81, 7.99], [-2.502, -8.82, 8.013], [-2.532, -3.781, 8.003], [-2.522, -1.254, 8.01], [-5.038, -6.286, 8.012], [-2.526, -6.295, 8.016], [-5.011, -1.246, 8.01], [-1.267, -3.762, 8.828], [-3.774, -8.807, 8.842], [-1.231, -1.238, 8.858], [-6.314, -6.297, 8.897], [-3.772, -6.285, 8.923], [-3.78, -3.799, 8.936], [-6.269, -8.84, 8.941], [-3.782, -1.273, 8.953], [-6.264, -5.008, 9.687], [-3.805, -10.047, 9.686], [-1.279, -2.485, 9.72], [-3.743, -7.546, 9.731], [-3.817, -2.563, 9.804], [-6.256, -7.589, 9.799], [-3.88, -5.055, 9.918], [-3.676, -0.027, 9.938], [-5.182, -5.076, 10.519], [-2.367, -0.051, 10.53], [-2.469, -7.642, 10.562], [-5.142, -2.582, 10.598], [-2.561, -2.551, 10.617], [-4.906, -7.572, 10.667], [-3.194, -5.136, 11.252], [-4.359, -0.114, 11.286], [-1.531, -4.074, 11.677], [-3.502, -9.111, 11.7], [-2.173, -6.619, 12.131], [-5.342, -1.611, 12.159], [-2.856, -1.116, 12.368], [-4.656, -6.135, 12.37], [-5.798, -8.534, 13.79], [-4.339, -3.48, 13.819], [-1.793, -2.745, 13.941], [-3.248, -7.774, 13.954], [-1.824, -5.425, 14.383], [-0.583, -0.363, 14.426], [-4.411, -6.018, 15.543], [-3.138, -0.964, 15.558], [-4.398, -8.69, 15.88], [-3.065, -3.642, 15.9], [-6.922, -7.953, 16.252], [-5.601, -2.901, 16.273], [-1.815, -5.367, 17.412], [-0.53, -0.321, 17.449], [-5.571, -9.653, 17.781], [-4.318, -4.622, 17.766], [-4.278, -7.33, 18.11], [-2.985, -2.244, 18.133], [-6.872, -7.924, 19.312], [-5.558, -2.829, 19.288], [-4.224, -0.529, 19.704], [-5.591, -5.594, 19.619], [-4.231, -9.88, 19.998], [-3.064, -4.824, 19.995]]}, "structure_relaxed_in_r2scan": {"lattice_angstrom": [[-5.035, 0.0, 0.0], [-2.518, -10.071, 0.0], [2.943, 4.865, 35.599]], "species": ["Ta", "Ta", "Ni", "Ni", "Ta", "Ta", "Ta", "Ta", "Ni", "Ni", "Ta", "Ta", "N", "N", "N", "N", "N", "N", "N", "N", "C", "C", "C", "C", "C", "C", "C", "C", "C", "C", "C", "C", "C", "C", "C", "C", "C", "C", "C", "C", "C", "C", "C", "C", "C", "C", "C", "C", "C", "C", "C", "C", "C", "C", "C", "C", "C", "C", "C", "C", "C", "C", "C", "C", "C", "C", "C", "C", "C", "C", "C", "C", "C", "C", "C", "C", "C", "C", "C", "C", "C", "C", "C", "C", "C", "C", "C", "C", "C", "C", "C", "C", "C", "C", "C", "C", "C", "C", "C", "C", "C", "C", "C", "C", "C", "C", "C", "C", "C", "C", "C", "C", "C", "C", "C", "C", "C", "C", "C", "C", "C", "C", "C", "C", "C", "C", "C", "C", "C", "C", "C", "C", "C", "C", "C", "C", "C", "C", "C", "C", "C", "C", "C", "C", "C", "C", "C", "C", "C", "C", "C", "C", "C", "C", "C", "C", "C", "C", "C", "C", "C", "C", "C", "C", "C", "C", "C", "C", "C", "C", "C", "C", "C", "C", "C", "C", "C", "C", "C", "C", "C", "C", "C", "C", "C", "C", "C", "C", "C", "C", "C", "C", "C", "C", "C", "C", "C", "C", "C", "C", "C", "C", "C", "C", "N", "N", "N", "N", "N", "N", "N", "N", "Ta", "Ta", "Ni", "Ni", "Ta", "Ta", "Ta", "Ta", "Ni", "Ni", "Ta", "Ta", "Ta", "Ta", "Ni", "Ni", "Ta", "Ta", "Ta", "Ta", "Ni", "Ni", "Ta", "Ta", "Ta", "Ta", "Ni", "Ni", "Ta", "Ta"], "cartesian_positions_angstrom": [[-4.68, -2.039, -14.401], [-5.729, -7.09, -14.324], [-2.213, -1.323, -14.058], [-3.172, -6.389, -14.019], [-3.325, -9.041, -13.902], [-1.858, -3.971, -13.772], [-4.32, -4.772, -12.583], [-6.052, -9.714, -12.527], [-3.632, -2.209, -12.089], [-4.149, -7.411, -12.086], [-1.102, -1.209, -11.919], [-1.726, -6.228, -11.7], [-2.64, -4.376, -11.357], [-4.973, -2.468, -10.655], [-5.145, -5.09, -10.629], [-4.977, -0.048, -10.611], [-2.634, -7.683, -10.587], [-5.007, -10.012, -10.603], [-2.447, -2.251, -10.604], [-5.163, -7.507, -10.572], [-2.517, -3.6, -10.034], [-5.067, -3.774, -9.85], [-2.547, -8.884, -9.8], [-5.052, -8.788, -9.773], [-2.509, -6.487, -9.745], [-4.977, -1.243, -9.731], [-5.023, -6.301, -9.73], [-2.524, -1.14, -9.719], [-3.771, -3.758, -9.018], [-1.285, -3.76, -9.003], [-3.752, -6.301, -8.904], [-6.307, -8.826, -8.878], [-3.789, -8.821, -8.877], [-6.296, -6.341, -8.862], [-1.246, -1.226, -8.855], [-3.763, -1.234, -8.839], [-3.755, -5.017, -8.072], [-1.282, -5.031, -8.058], [-3.77, -2.524, -8.03], [-1.272, -2.519, -8.034], [-3.775, -7.56, -7.995], [-6.3, -10.063, -7.97], [-6.287, -7.572, -7.976], [-3.775, -10.06, -7.971], [-5.034, -5.025, -7.167], [-2.522, -5.026, -7.15], [-2.52, -2.531, -7.129], [-5.038, -2.535, -7.138], [-2.519, -7.555, -7.105], [-5.029, -7.565, -7.101], [-5.036, -10.064, -7.091], [-7.554, -10.055, -7.089], [-5.036, -3.785, -6.248], [-2.517, -3.784, -6.242], [-2.521, -1.264, -6.23], [-5.035, -6.288, -6.243], [-2.517, -6.287, -6.236], [-5.039, -1.264, -6.235], [-2.518, -8.804, -6.207], [-5.032, -8.81, -6.206], [-1.259, -3.777, -5.35], [-3.776, -3.778, -5.349], [-3.779, -1.266, -5.342], [-3.777, -6.286, -5.347], [-1.26, -1.265, -5.342], [-6.294, -6.287, -5.343], [-6.294, -8.813, -5.326], [-3.776, -8.812, -5.325], [-3.778, -2.519, -4.452], [-3.777, -5.034, -4.454], [-1.259, -2.519, -4.453], [-6.294, -5.032, -4.454], [-3.777, -7.55, -4.449], [-6.293, -7.553, -4.449], [-1.258, -0.002, -4.447], [-3.778, -0.004, -4.447], [-5.036, -10.071, -3.561], [-5.036, -7.553, -3.561], [-5.036, -5.036, -3.561], [-2.518, -10.071, -3.561], [-2.518, -7.553, -3.561], [-2.518, -5.036, -3.561], [-2.518, -2.518, -3.561], [-5.036, -2.518, -3.561], [-5.036, -8.812, -2.67], [-5.036, -6.294, -2.67], [-5.036, -3.777, -2.67], [-2.518, -8.812, -2.67], [-2.518, -6.294, -2.67], [-2.518, -3.777, -2.67], [-2.518, -1.259, -2.67], [-5.036, -1.259, -2.67], [-1.259, -1.259, -1.78], [-3.777, -8.812, -1.78], [-3.777, -6.294, -1.78], [-3.777, -1.259, -1.78], [-6.294, -8.812, -1.78], [-6.294, -6.294, -1.78], [-1.259, -3.777, -1.78], [-3.777, -3.777, -1.78], [-3.777, -10.071, -0.89], [-3.777, -7.553, -0.89], [-3.777, -5.036, -0.89], [-3.777, 0.0, -0.89], [-6.294, -7.553, -0.89], [-6.294, -5.036, -0.89], [-1.259, -2.518, -0.89], [-3.777, -2.518, -0.89], [-5.036, -2.518, 0.0], [-2.518, -10.071, 0.0], [-2.518, -7.553, 0.0], [-2.518, -2.518, 0.0], [-5.036, -10.071, 0.0], [-5.036, -7.553, 0.0], [-5.036, -5.036, 0.0], [-2.518, -5.036, 0.0], [-5.036, -1.259, 0.89], [-2.518, -8.812, 0.89], [-2.518, -6.294, 0.89], [-2.518, -1.259, 0.89], [-5.036, -8.812, 0.89], [-5.036, -6.294, 0.89], [-5.036, -3.777, 0.89], [-2.518, -3.777, 0.89], [-3.777, -3.777, 1.78], [-3.777, -1.259, 1.78], [-6.294, -8.812, 1.78], [-1.259, -3.777, 1.78], [-1.259, -1.259, 1.78], [-3.777, -8.812, 1.78], [-3.777, -6.294, 1.78], [-6.294, -6.294, 1.78], [-3.777, -2.518, 2.67], [-6.294, -10.071, 2.67], [-6.294, -7.553, 2.67], [-1.259, -2.518, 2.67], [-3.777, -10.071, 2.67], [-3.777, -7.553, 2.67], [-3.777, -5.036, 2.67], [-1.259, -5.036, 2.67], [-2.518, -5.036, 3.561], [-2.518, -2.518, 3.561], [-5.036, -10.071, 3.561], [-5.036, -5.036, 3.561], [-5.036, -2.518, 3.561], [-2.518, -10.071, 3.561], [-2.518, -7.553, 3.561], [-5.036, -7.553, 3.561], [-2.519, -8.812, 4.452], [-5.036, -8.812, 4.45], [-5.038, -6.295, 4.451], [-5.035, -1.259, 4.452], [-2.516, -1.258, 4.449], [-2.52, -6.295, 4.45], [-2.518, -3.776, 4.452], [-5.037, -3.776, 4.452], [-3.773, -1.255, 5.336], [-3.777, -3.776, 5.34], [-3.779, -8.817, 5.343], [-6.298, -6.292, 5.34], [-6.295, -8.81, 5.34], [-3.779, -6.298, 5.341], [-1.259, -1.259, 5.344], [-1.26, -3.773, 5.346], [-3.776, -2.512, 6.225], [-3.776, 0.001, 6.227], [-6.3, -7.546, 6.229], [-3.778, -5.04, 6.228], [-6.298, -5.034, 6.231], [-3.779, -7.56, 6.233], [-1.256, -0.005, 6.238], [-1.255, -2.513, 6.242], [-5.046, -7.55, 7.117], [-2.531, -2.518, 7.124], [-5.015, -2.513, 7.123], [-2.526, -0.006, 7.118], [-5.021, 0.002, 7.126], [-2.525, -5.036, 7.121], [-5.036, -5.037, 7.116], [-2.518, -7.553, 7.125], [-5.03, -3.777, 7.997], [-5.042, -8.815, 7.992], [-2.504, -8.816, 8.018], [-2.533, -3.784, 8.011], [-2.526, -1.258, 8.023], [-5.038, -6.29, 8.018], [-2.524, -6.291, 8.018], [-5.018, -1.251, 8.022], [-1.267, -3.764, 8.84], [-3.781, -8.803, 8.843], [-1.237, -1.234, 8.878], [-6.314, -6.299, 8.907], [-3.771, -6.278, 8.923], [-3.786, -3.799, 8.944], [-6.272, -8.833, 8.945], [-3.787, -1.271, 8.968], [-6.27, -5.016, 9.693], [-3.802, -10.042, 9.696], [-1.292, -2.487, 9.722], [-3.737, -7.536, 9.726], [-3.83, -2.566, 9.817], [-6.247, -7.589, 9.809], [-3.885, -5.042, 9.934], [-3.666, -0.018, 9.953], [-5.184, -5.091, 10.529], [-2.364, -0.046, 10.549], [-2.462, -7.652, 10.57], [-5.167, -2.596, 10.616], [-2.571, -2.561, 10.626], [-4.888, -7.582, 10.668], [-3.202, -5.131, 11.254], [-4.351, -0.113, 11.287], [-1.528, -4.07, 11.699], [-3.476, -9.087, 11.719], [-2.186, -6.648, 12.209], [-5.363, -1.614, 12.221], [-2.871, -1.115, 12.378], [-4.655, -6.131, 12.377], [-5.803, -8.495, 13.786], [-4.341, -3.505, 13.824], [-1.82, -2.768, 13.97], [-3.26, -7.822, 13.992], [-1.853, -5.44, 14.391], [-0.617, -0.372, 14.451], [-4.446, -6.034, 15.523], [-3.177, -0.972, 15.533], [-4.398, -8.704, 15.918], [-3.077, -3.645, 15.926], [-6.913, -7.976, 16.27], [-5.624, -2.925, 16.286], [-1.809, -5.375, 17.432], [-0.539, -0.322, 17.461], [-5.556, -9.664, 17.795], [-4.311, -4.622, 17.767], [-4.253, -7.299, 18.111], [-2.986, -2.242, 18.145], [-6.835, -7.945, 19.296], [-5.549, -2.861, 19.291], [-4.192, -0.535, 19.697], [-5.554, -5.601, 19.63], [-4.189, -9.867, 20.042], [-2.997, -4.793, 20.007]]}}], "run_times": ["structure search with the learned potential PET-MAD, 2 runs (202 to 242 atoms): 1,919 to 2,113 s each on 16 vCPUs (AMD EPYC).", "r²SCAN relaxation in our DFT code, 2 runs (202 to 242 atoms): 644 to 1,142 s each on 16 vCPUs (AMD EPYC).", "r²SCAN single point in our DFT code, 2 runs (202 to 242 atoms): 1,482 to 1,648 s each on 16 vCPUs (AMD EPYC)."]}